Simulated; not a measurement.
{"formula": "VWCr", "space_group": "I4mm", "property": "electric field gradients and quadrupole couplings", "method": {"name": "r²SCAN", "program": "dft", "known_error": "In our tests on 74 crystals, 83 quadrupole couplings of various elements lay typically 10% from the measured ones, and within 25% four times in five, though small ones can be far off."}, "notes": ["The gradients are for atoms at rest. Vzz is the tensor's principal value of largest size. A coupling is the size of eQVzz/h, for the isotope's tabulated quadrupole moment Q (Stone, IAEA, INDC(NDS)-0833, 2021).", "Spin–orbit coupling is left out, which can move the gradients at and beside W. In our tests it moved some heavy elements' by next to nothing, and Bi's in Bi₂Se₃ by over half.", "We haven't compared a gradient at W with measurement, so the known error doesn't cover it.", "The remaining notes are on the crystal's structure and ground state.", "r²SCAN puts the magnetic metals Cr, Fe and Co too low in energy beside many of their compounds, so one that has been made can seem unstable, most of all where that element is among its competing phases."], "caution": "Some of these results are doubtful; see the notes after them.", "values": {"sites": {"V": {"Vzz_1e21_V_per_m2": 0.1, "asymmetry": 0.0, "Vzz_axis": "along c", "isotope": "51V", "quadrupole_coupling_size_MHz": 0.126, "highest_NQR_line_MHz": 0.027}, "W": {"Vzz_1e21_V_per_m2": 1.2, "asymmetry": 0.0}, "Cr": {"Vzz_1e21_V_per_m2": -0.33, "asymmetry": 0.0, "isotope": "53Cr", "quadrupole_coupling_size_MHz": 1.19, "highest_NQR_line_MHz": 0.596}}}, "structure": {"cell": {"a": 2.993, "c": 9.007}, "sites": [["V", "2a", 0, 0, 0], ["W", "2a", 0, 0, 0.3229], ["Cr", "2a", 0, 0, 0.6581]], "relaxed_in": "r²SCAN", "starting_structure": "a calculated one from the Alexandria database"}, "ground_state": {"method": "r²SCAN", "program": "dft", "energy_above_hull_meV_per_atom": 73, "magnetic_order": "none"}, "notes_on_the_results": {"notes": ["By Löwdin's projections, V's d orbitals hold 3.93 electrons, and dxy + dx²−y² − (dxz + dyz)/2 − dz² is 0.00, with z along the axis of Vzz. These counts move charge from anions to cations, so they compare only between sites with like neighbours, and to about 0.03 electron. A positive imbalance makes Vzz more positive, but uneven p orbitals, which aren't counted, often outweigh it.", "At W and Cr, a coarser mesh of k-points may change the gradient by up to a quarter, or by 0.04 × 10²¹ V/m² where it is small."]}, "run_times": {"this_property": ["r²SCAN single point with electric field gradients (3 atoms, 25,600 k-points): 22 s on 16 vCPUs (AMD EPYC).", "r²SCAN single point with electric field gradients (3 atoms, 9,600 k-points): 32 s on 4 vCPUs (AMD EPYC).", "r²SCAN single point (3 atoms, 6,561 k-points): 25 s on 4 vCPUs (AMD EPYC).", "Together these used 9.7 vCPU-minutes."]}}